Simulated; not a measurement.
{"formula": "AgCrF6", "space_group": "P-1", "property": "band gap and magnetic moments under pressure", "method": {"name": "r²SCAN+U+rVV10 (U = 1 eV on Cr), from cells of slightly less and more volume with the shape and atoms relaxed, at 0 K", "program": "dft", "known_error": "In our tests of r²SCAN on nine mostly stiff crystals without moments, the gap's dE/d ln V was on average 1.0 eV from the measured one and its dE/dP 7 meV per GPa, though a soft crystal's error per GPa can be many times that, and those tests say nothing of a magnet's slopes."}, "notes": ["The remaining notes are on the crystal's structure and ground state.", "r²SCAN+U+rVV10 can choose the wrong magnetic order, or give one to a crystal that really has none.", "With a U, an order of the d orbitals can distort a crystal far more than it really does."], "caution": "Some of these results are doubtful; see the notes after them.", "values": {"gap_slope_with_pressure_meV_per_GPa": -19.4, "gap_slope_with_log_volume_eV": 0.76, "least_direct_gap_slope_with_log_volume_eV": 0.5, "log_moment_slope_with_log_volume": -0.12, "hydrostatic_bulk_modulus_GPa": 39.3}, "structure": {"cell": {"a": 4.845, "b": 4.95, "c": 5.362, "alpha": 113.64, "beta": 91.51, "gamma": 118.93}, "sites": [["Ag", "1a", 0, 0, 0], ["Cr", "1f", 0.5, 0, 0.5], ["F", "2i", 0.1284, 0.5903, 0.2852], ["F", "2i", 0.2753, 0.1542, 0.7207], ["F", "2i", 0.4389, 0.1729, 0.2652]], "relaxed_in": "r²SCAN+U+rVV10 (U = 1 eV on Cr)", "starting_structure": "a calculated one from the Alexandria database"}, "ground_state": {"method": "r²SCAN+U+rVV10", "program": "dft", "energy_above_hull_meV_per_atom": 0, "band_gap_eV": 0.69, "magnetic_order": "ferrimagnetic"}, "notes_on_the_results": {"notes": ["With 2% less and more volume (steps of 0.02 in ln V), and the shape and atoms relaxed, in the same magnetic order, the pressure changes by +0.86 and −0.71 GPa, which is a bulk modulus of 39.3 GPa. Each 1% of volume changes a by 0.28%, b by 0.34% and c by 0.19%, and the angles too.", "The r²SCAN+U+rVV10 gap changes by −16 meV when squeezed and by +15 meV when stretched, so dE/d ln V is 0.76 eV and dE/dP is −19.4 meV per GPa.", "The least direct gap changes by −10 meV when squeezed and by +10 meV when stretched, so its dE/d ln V is 0.50 eV and its dE/dP is −12.7 meV per GPa.", "The integral of the spin density's size, which is 0.38 μB per atom, changes by +0.26% when squeezed and by −0.22% when stretched, so d ln m/d ln V is −0.12. The net moment doesn't change.", "A slope of under 1 eV in the volume is within the method's error, so even its sign is unsure.", "The remaining notes are on the crystal's structure and ground state.", "The crystal's relaxation began in space group C2/m with 8 atoms in the primitive cell, and didn't keep that symmetry.", "The crystal has moments on Ag, which has no U, and in our tests on such compounds the gap in r²SCAN+U+rVV10 was typically a third of HSE06's."]}, "run_times": {"this_property": ["r²SCAN+U+rVV10 relaxation in a fixed cell, 11 runs (8 atoms, 432 k-points, spin-polarised): from 13 s (1 step) to 65 s (5 steps) on 16 vCPUs, summing to 7.5 min.", "r²SCAN+U+rVV10 single point with band energies, 3 runs (8 atoms, 432 k-points, bands at 130 k-points, spin-polarised): 18 to 39 s each on 16 vCPUs, summing to 76 s.", "Together these used 2.3 vCPU-hours."]}}